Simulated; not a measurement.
{"material": "amorphous Sn₇₃Al₁₅Ga₁₂ oxide", "family": "amorphous oxide semiconductors", "design": {"base": "Sn", "second": "Ga", "second_percent": 12, "third": "Al", "third_percent": 15, "fourth": null, "fourth_percent": 0}, "nominal_atomic_percent": {"Al": 5.24, "Ga": 4.19, "O": 65.1, "Sn": 25.48}, "method": "One cell of this glass, which learned potentials quenched from the melt and DFT then relaxed. One cell's values scatter about the glass's. Springs kept the hot anions from pairing. So fast a quench leaves more disorder than a real glass has, and the composition may really crystallise or unmix. VASP then calculated the cells in r²SCAN+rVV10 at one k-point, without spin. A cell counts as relaxed if no force is over 0.15 eV/Å. A learned potential proposes how the ions follow a strain or a field, and directions in which it slides are pinned. That can leave one cell's modulus a fifth too high. The moduli are Voigt's averages, an upper bound. Neighbours are counted within 1.32 times the cation's usual distance to its three nearest anions, and their means are over the cations. The mean bond length averages each kind of bond's median. The formation energy is from the elements' crystals and molecules, whose runs had their own cutoff and k-meshes, with no correction. The electrons' responses are plain r²SCAN's. ε∞ is from our DFT code, by perturbation theory on a 3×3×3 mesh, with the cells as VASP had relaxed them. The ions' part of κ is VASP's, with Born charges from a finite field at one k-point. The spectrum is VASP's, of independent electrons on a 3×3×3 mesh, with the empty bands raised by HSE06's shift. Tauc's line is fitted where α is 30,000 to 200,000 per cm, and no gap is given where it ends well below the cells' lowest transitions. The index is at 633 nm, from our DFT code's ε∞, with that spectrum's dispersion.", "check_against_measurements": {"summary": "Against measurements on dense films and bulk glasses of oxides and oxynitrides, this method's mean error, and its root-mean-square error in a change, were: density 1% low and 5% (45 cases); Young's modulus 18% low and 21% (29 cases); index 1% high and 3% (34 cases); dielectric constant κ 3% low and 37% (76 cases); Tauc gap 13% low and 23% (31 cases, and 1 with no value). Over amorphous materials of all sorts, they were 1% high and 2% for 50 bond lengths, and 1% high and 13% for 53 coordination numbers. No formation energy or thermal conductivity was compared. Those cases had ε∞ from VASP's finite field at one k-point, so the index and κ with our DFT code's ε∞ haven't been compared with measurements.", "properties": {"density": {"bar": "met", "least_change_taken_as_resolved": "12%"}, "Young's modulus": {"bar": "missed, with an error in a change of 21% (23% among films), against a bar of 11% and 64% for predicting no change", "least_change_taken_as_resolved": "26%"}, "refractive index": {"bar": "missed, with an error in a change of 4.1% among films, against a bar of 3.5% and 19% for predicting no change", "least_change_taken_as_resolved": "7%"}, "dielectric constant κ": {"bar": "missed, with an error in a change of 37% (45% among films), against a bar of 15% and 90% for predicting no change", "least_change_taken_as_resolved": "57%"}, "mean bond length": {"bar": "missed, with an error in a change of 2.7% among films, against a bar of 2% and 22% for predicting no change", "least_change_taken_as_resolved": "4%"}, "mean coordination number": {"bar": "missed, with an error in a change of 13% (15% among films), against a bar of 10% and 69% for predicting no change", "least_change_taken_as_resolved": "17%"}}}, "atoms_in_the_cell": {"Al": 4, "Ga": 4, "O": 64, "Sn": 26}, "density_g_per_cm3": 6.16, "youngs_modulus_gpa": 115.43, "mean_coordination": 5.618, "mean_bond_length_angstrom": 2.026, "formation_energy_ev_per_atom": -1.895, "static_dielectric_constant": 14.47, "refractive_index": 2.093, "bulk_modulus_gpa": 110.239, "shear_modulus_gpa": 43.543, "electronic_dielectric_constant": 4.163, "hse06_gap_between_levels_at_gamma_ev": 2.276, "failures": [], "structure_from_the_learned_potential": {"cubic_cell_side_angstrom": 10.683, "positions_angstrom": {"Al": [[7.398, 1.432, 7.228], [7.373, 4.94, 10.478], [10.369, 9.405, 9.867], [8.488, 9.151, 7.065]], "Ga": [[2.888, 2.764, 1.469], [2.234, 3.605, 7.921], [10.148, 0.32, 5.112], [1.616, 2.488, 4.734]], "O": [[10.499, 0.479, 9.832], [0.22, 3.616, 7.542], [2.486, 0.996, 1.443], [9.994, 6.204, 7.933], [3.94, 6.452, 9.3], [0.54, 9.554, 0.893], [1.595, 4.946, 9.158], [10.352, 2.946, 10.008], [2.159, 9.604, 5.793], [2.106, 3.239, 3.171], [6.04, 9.394, 9.558], [2.091, 1.798, 8.441], [9.694, 7.872, 10.639], [1.541, 4.178, 1.02], [3.848, 6.076, 1.663], [4.215, 3.726, 7.671], [4.392, 9.758, 2.627], [2.534, 7.376, 7.446], [1.683, 7.046, 0.157], [8.274, 4.377, 8.901], [8.414, 10.39, 0.66], [7.203, 10.346, 6.863], [3.38, 3.306, 10.316], [0.369, 6.888, 5.36], [3.632, 8.752, 0.407], [3.512, 9.96, 8.493], [4.606, 3.577, 1.931], [6.787, 0.55, 2.858], [9.092, 5.228, 0.485], [6.653, 2.757, 6.238], [4.733, 1.728, 3.899], [9.909, 9.41, 6.111], [1.666, 8.287, 2.933], [5.836, 4.375, 9.892], [7.835, 7.599, 6.59], [4.386, 4.733, 4.772], [6.576, 3.495, 3.67], [0.527, 0.945, 6.612], [8.582, 1.603, 8.497], [7.094, 6.079, 4.0], [5.954, 5.753, 6.702], [7.259, 6.642, 9.508], [1.016, 0.859, 4.14], [8.737, 1.534, 5.58], [7.528, 2.767, 0.708], [4.732, 7.168, 3.816], [5.809, 1.275, 8.282], [5.218, 1.282, 0.468], [10.292, 1.98, 1.819], [9.713, 10.357, 3.345], [5.038, 8.176, 6.67], [4.608, 0.221, 6.096], [2.914, 2.225, 5.963], [8.858, 9.219, 8.76], [0.185, 3.677, 4.779], [6.76, 5.503, 1.494], [6.602, 8.695, 1.306], [0.922, 8.946, 8.629], [8.744, 4.854, 6.023], [8.997, 7.851, 2.512], [2.268, 4.916, 6.546], [6.794, 9.148, 4.319], [10.603, 5.912, 2.583], [8.977, 3.992, 3.084]], "Sn": [[0.272, 7.661, 1.607], [0.159, 5.157, 6.225], [6.248, 7.378, 5.275], [5.316, 10.551, 4.223], [5.299, 5.251, 3.007], [8.029, 9.624, 2.58], [3.982, 5.931, 7.26], [2.878, 5.317, 0.003], [2.685, 8.17, 9.338], [3.491, 7.93, 2.393], [7.848, 5.857, 7.641], [0.271, 3.896, 2.544], [0.783, 0.36, 2.201], [8.488, 5.88, 2.467], [5.139, 10.008, 0.643], [9.049, 1.61, 0.139], [2.546, 0.429, 6.972], [5.389, 9.886, 7.703], [8.208, 3.335, 4.859], [10.243, 4.854, 9.476], [4.784, 2.985, 5.54], [10.596, 1.772, 8.311], [7.738, 8.417, 10.253], [0.932, 8.302, 6.571], [6.127, 2.301, 2.095], [5.056, 2.719, 9.41]]}}, "structure_relaxed_by_dft": {"cubic_cell_side_angstrom": 10.663, "positions_angstrom": {"Al": [[7.383, 1.428, 7.207], [7.364, 4.913, 10.464], [10.338, 9.386, 9.839], [8.465, 9.138, 7.054]], "Ga": [[2.885, 2.752, 1.452], [2.239, 3.588, 7.898], [10.132, 0.313, 5.093], [1.622, 2.469, 4.719]], "O": [[10.48, 0.478, 9.821], [0.228, 3.604, 7.521], [2.506, 0.971, 1.416], [9.994, 6.202, 7.909], [3.949, 6.454, 9.282], [0.53, 9.528, 0.878], [1.613, 4.943, 9.129], [10.343, 2.951, 9.99], [2.148, 9.567, 5.776], [2.118, 3.233, 3.157], [6.016, 9.371, 9.549], [2.098, 1.776, 8.44], [9.664, 7.848, 10.612], [1.53, 4.184, 1.006], [3.83, 6.077, 1.673], [4.222, 3.724, 7.649], [4.376, 9.752, 2.639], [2.517, 7.358, 7.434], [1.661, 7.019, 0.146], [8.276, 4.368, 8.891], [8.37, 10.385, 0.663], [7.18, 10.324, 6.842], [3.373, 3.293, 10.284], [0.355, 6.872, 5.324], [3.605, 8.736, 0.424], [3.498, 9.933, 8.495], [4.6, 3.58, 1.917], [6.778, 0.572, 2.868], [9.091, 5.218, 0.497], [6.638, 2.751, 6.224], [4.704, 1.74, 3.91], [9.882, 9.386, 6.097], [1.649, 8.297, 2.936], [5.822, 4.373, 9.865], [7.821, 7.585, 6.58], [4.372, 4.748, 4.749], [6.562, 3.495, 3.66], [0.524, 0.938, 6.6], [8.562, 1.603, 8.481], [7.092, 6.068, 3.993], [5.953, 5.723, 6.686], [7.248, 6.622, 9.49], [1.044, 0.828, 4.126], [8.716, 1.528, 5.566], [7.527, 2.795, 0.699], [4.722, 7.169, 3.821], [5.789, 1.267, 8.257], [5.231, 1.283, 0.462], [10.288, 1.969, 1.814], [9.688, 10.341, 3.335], [5.029, 8.127, 6.687], [4.58, 0.186, 6.092], [2.906, 2.219, 5.971], [8.825, 9.207, 8.749], [0.181, 3.656, 4.761], [6.751, 5.5, 1.486], [6.573, 8.678, 1.32], [0.911, 8.939, 8.609], [8.733, 4.842, 6.01], [8.97, 7.838, 2.5], [2.274, 4.909, 6.508], [6.777, 9.138, 4.317], [10.594, 5.901, 2.599], [8.959, 3.974, 3.072]], "Sn": [[0.265, 7.641, 1.603], [0.172, 5.141, 6.201], [6.241, 7.362, 5.264], [5.304, 10.552, 4.224], [5.29, 5.25, 2.991], [8.002, 9.612, 2.583], [3.979, 5.938, 7.24], [2.895, 5.307, 0.0], [2.668, 8.155, 9.328], [3.476, 7.926, 2.413], [7.839, 5.842, 7.628], [0.277, 3.888, 2.541], [0.802, 0.342, 2.186], [8.477, 5.868, 2.468], [5.111, 9.991, 0.647], [9.034, 1.611, 0.135], [2.535, 0.413, 6.961], [5.371, 9.855, 7.699], [8.189, 3.329, 4.849], [10.244, 4.865, 9.468], [4.764, 3.009, 5.542], [10.583, 1.771, 8.301], [7.708, 8.395, 10.245], [0.914, 8.271, 6.559], [6.127, 2.312, 2.081], [5.05, 2.712, 9.384]]}}, "run_times": ["r²SCAN response to a field in our DFT code, 4 runs (98 to 103 atoms): 26 to 32 s each on one H100."]}